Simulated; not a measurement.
{"material": "P4/mmm FePt(001) on Fm-3m TaN(100)", "family": "joints between two conductors", "design": {"substrate": "TaN Fm-3m", "film": "FePt", "fit": 1}, "method": "One abrupt interface between two stoichiometric slabs in vacuum, at 0 K, with the film strained to the substrate. Indices are on the axes of each space group's standard setting. Each crystal was relaxed beforehand in r²SCAN+rVV10 in VASP. The learned potential PET-MAD ranked its faces and endings, and with D3 chose the arrangement, and but for magnetic metals and some other magnets set the film's thinning and inner displacements and each slab's far face, which DFT holds as they are. r²SCAN+rVV10 in our DFT code (PAW, 480 eV, dipole correction) relaxed up to 6 Å on each side of the interface, and the same atoms of each slab alone, for up to three pairs of endings. The values are those of the pair with the highest work of separation less the cost of its two cuts, which is the potential's less what the bare slabs gain in DFT.", "check_against_measurements": {"summary": "The works were compared with published values for 30 pairs. The 6 pairs of solid elements, whose values rest on estimated surface energies, were 0.27 J/m² off (root mean square), but the 24 of a metal on a carbide, nitride or boride, mostly measured as liquid drops and then raised by 28% (the median by which the solid metals' calculated surface energies exceed their liquids' measured surface tensions), were 1.3 J/m² too high on average, and their differences hardly beat predicting none (1.15 against 1.26 J/m²). The work functions of 41 faces, nearly all of elements, were 0.31 eV off, and 0.11 eV too low on average. Works between other compounds, and the distance, are unchecked. About a fifth of the library was added after this comparison: most of its magnets, ordered alloys and semimetals, every crystal of over 24 atoms, and those with Pr, Nd or a noble gas.", "properties": {"work of separation": {"bar": "missed, with an error in a change of 1.18 J/m², against a bar of 0.45 and 1.44 for predicting no change", "least_change_taken_as_resolved": "1.45 J/m²"}, "contact potential": {"bar": "missed, with an error in a change of 0.41 eV, against a bar of 0.30 and 0.82 for predicting no change", "least_change_taken_as_resolved": "0.45 eV"}}}, "warnings": ["Nothing tests how far the two crystals would react in time, or whether this interface could be grown. Other faces, endings or oxygen contents can give very different values."], "substrate": {"formula": "TaN", "space_group": "Fm-3m", "lattice_lengths_A": [4.389, 4.389, 4.389], "face": "(100)", "cells_in_the_ending": 1, "outer_planes_before_relaxing": "TaN, TaN at 2.2 Å", "on_the_relaxed_bare_face": "each element's outermost atom lies at a depth of 0.0 Å for N and 0.4 Å for Ta", "bare_work_function_eV": 3.04}, "film": {"formula": "FePt", "space_group": "P4/mmm", "lattice_lengths_A": [2.727, 2.727, 3.709], "face": "(001)", "cells_in_the_ending": 1, "outer_planes_before_relaxing": "Pt, Fe at 1.9 Å", "on_the_relaxed_bare_face": "each element's outermost atom lies at a depth of 0.0 Å for Pt and 1.7 Å for Fe", "note": "The lattice lengths are the unstrained crystal's, and the bare levels the strained film's.", "bare_work_function_eV": 5.21}, "fit": "5 cells of FePt(001) on 4 of TaN(100), with [2-10] along [011], in 38.5 Å² and 88 atoms; the film is strained by +1.8% and +1.8% in the plane and −1.9% along its normal", "values": {"work_of_separation_J_per_m2": 3.31, "shortest_distance_across_A": 2.44, "contact_potential_eV": 2.17}, "standard_errors": {}, "definitions": {"work_of_separation_J_per_m2": "The energy to part the interface into two relaxed slabs, with the film still strained.", "shortest_distance_across_A": "The shortest distance between an atom of the substrate and one of the film.", "contact_potential_eV": "The film's work function less the substrate's, on the bare faces that join."}, "search": ["the learned potential PET-MAD, with D3's dispersion, relaxed 32 placings of 2 pairs of endings, and has a work of separation of 3.12 J/m² for this one", "TaN ends, before relaxing and in one cell of its face, in TaN, TaN at 2.2 Å", "FePt ends, before relaxing and in one cell of its face, in Pt, Fe at 1.9 Å", "the potential has no spin, and was given Cr in place of Fe", "in the search, ferromagnetic FePt kept its bulk's structure throughout"], "other_endings": ["in the same DFT with FePt ending in Fe, Pt at 1.9 Å, which ranks 0.26 J/m² behind: contact potential +1.43 eV and work of separation 3.14 J/m², with a bare work function of 4.46 eV for FePt and Fe–N nearest across (its joined cell's furthest atom, of N, moved 0.60 Å)"], "bonding": "shortest distance across 2.44 Å (Pt–Ta, the film's atom first); contacts within 1.17 times their covalent radii and 0.7 Å of both atoms' shortest: Pt–Ta 23.4 per nm² at 2.44–2.86 Å", "structure": {"cell_A": [[6.206, 0.0, 0.0], [0.0, 6.206, 0.0], [0.0, 0.0, 40.32]], "symbols": "Ta N Ta N Ta N Ta N Ta N Ta N Ta N Ta N Ta N Ta N Ta N Ta N Ta N Ta N Ta N Ta N Ta N Ta N Ta N Ta N Ta N Ta N Ta N Ta N Fe Pt Fe Pt Fe Pt Fe Pt Fe Pt Fe Pt Fe Pt Fe Pt Fe Pt Fe Pt Fe Pt Fe Pt Fe Pt Fe Pt Fe Pt Fe Pt Fe Pt Fe Pt Fe Pt Fe Pt", "substrate_atoms": 48, "positions_from_the_learned_potential_A": [[1.27, 1.45, 7.21], [5.93, 6.11, 6.85], [5.97, 6.13, 9.13], [1.31, 1.48, 9.38], [1.26, 1.46, 11.6], [5.91, 6.11, 11.39], [5.92, 0.13, 13.69], [1.51, 1.45, 13.68], [1.24, 1.54, 15.82], [6.0, 6.08, 15.98], [5.97, 6.13, 18.41], [1.33, 1.52, 17.93], [1.27, 4.55, 7.21], [5.93, 3.0, 6.85], [5.97, 3.02, 9.13], [1.31, 4.58, 9.38], [1.26, 4.57, 11.6], [5.91, 3.01, 11.39], [6.13, 3.01, 13.7], [1.24, 4.81, 13.68], [1.36, 4.53, 15.82], [5.88, 3.1, 15.96], [5.98, 3.04, 18.27], [1.31, 4.61, 17.92], [4.38, 1.45, 7.21], [2.83, 6.11, 6.85], [2.87, 6.13, 9.13], [4.42, 1.48, 9.38], [4.36, 1.46, 11.6], [2.8, 6.11, 11.39], [3.03, 6.11, 13.66], [4.34, 1.71, 13.69], [4.46, 1.41, 15.82], [2.79, 6.2, 15.92], [2.86, 6.15, 18.6], [4.45, 1.44, 17.93], [4.38, 4.55, 7.21], [2.83, 3.0, 6.85], [2.87, 3.02, 9.13], [4.42, 4.58, 9.38], [4.36, 4.57, 11.6], [2.8, 3.01, 11.39], [2.82, 3.23, 13.69], [4.61, 4.55, 13.69], [4.31, 4.66, 15.83], [2.9, 2.98, 15.98], [2.87, 3.04, 18.41], [4.36, 4.59, 17.93], [0.34, 4.92, 33.47], [5.92, 3.06, 31.66], [0.34, 4.92, 29.84], [5.92, 3.06, 28.02], [0.34, 4.92, 26.2], [5.92, 3.06, 24.38], [0.34, 4.92, 22.56], [5.92, 3.06, 20.75], [1.58, 2.43, 33.47], [0.96, 0.57, 31.66], [1.58, 2.43, 29.84], [0.96, 0.57, 28.02], [1.58, 2.43, 26.2], [0.96, 0.57, 24.38], [1.58, 2.43, 22.56], [0.96, 0.57, 20.75], [4.06, 3.68, 33.47], [3.44, 1.81, 31.66], [4.06, 3.68, 29.84], [3.44, 1.81, 28.02], [4.06, 3.68, 26.2], [3.44, 1.81, 24.38], [4.06, 3.68, 22.56], [3.44, 1.81, 20.75], [5.3, 1.19, 33.47], [4.68, 5.54, 31.66], [5.3, 1.19, 29.84], [4.68, 5.54, 28.02], [5.3, 1.19, 26.2], [4.68, 5.54, 24.38], [5.3, 1.19, 22.56], [4.68, 5.54, 20.75], [2.82, 6.16, 33.47], [2.2, 4.3, 31.66], [2.82, 6.16, 29.84], [2.2, 4.3, 28.02], [2.82, 6.16, 26.2], [2.2, 4.3, 24.38], [2.82, 6.16, 22.56], [2.2, 4.3, 20.75]], "relaxed_positions_A": [[1.27, 1.45, 7.21], [5.93, 6.11, 6.85], [5.97, 6.13, 9.13], [1.31, 1.48, 9.38], [1.26, 1.46, 11.6], [5.91, 6.11, 11.39], [5.81, 0.03, 13.67], [1.46, 1.28, 13.67], [1.23, 1.52, 15.78], [5.97, 6.08, 15.96], [5.92, 6.11, 18.36], [1.29, 1.53, 17.9], [1.27, 4.55, 7.21], [5.93, 3.0, 6.85], [5.97, 3.02, 9.13], [1.31, 4.58, 9.38], [1.26, 4.57, 11.6], [5.91, 3.01, 11.39], [6.05, 2.9, 13.68], [1.08, 4.76, 13.68], [1.34, 4.53, 15.79], [5.88, 3.06, 15.93], [5.93, 3.01, 18.38], [1.24, 4.58, 17.9], [4.38, 1.45, 7.21], [2.83, 6.11, 6.85], [2.87, 6.13, 9.13], [4.42, 1.48, 9.38], [4.36, 1.46, 11.6], [2.8, 6.11, 11.39], [2.94, 6.01, 13.68], [4.18, 1.66, 13.67], [4.41, 1.39, 15.78], [2.78, 6.16, 16.01], [2.82, 6.13, 18.55], [4.44, 1.42, 17.9], [4.38, 4.55, 7.21], [2.83, 3.0, 6.85], [2.87, 3.02, 9.13], [4.42, 4.58, 9.38], [4.36, 4.57, 11.6], [2.8, 3.01, 11.39], [2.71, 3.14, 13.67], [4.57, 4.38, 13.67], [4.32, 4.62, 15.78], [2.87, 2.97, 15.96], [2.83, 3.02, 18.37], [4.32, 4.54, 17.9], [0.32, 4.9, 33.38], [5.9, 3.04, 31.56], [0.32, 4.9, 29.74], [5.9, 3.04, 27.92], [0.32, 4.9, 26.1], [5.9, 3.04, 24.23], [0.34, 4.95, 22.47], [5.9, 3.04, 20.81], [1.56, 2.42, 33.38], [0.94, 0.55, 31.56], [1.56, 2.42, 29.74], [0.94, 0.55, 27.92], [1.56, 2.42, 26.1], [0.94, 0.56, 24.29], [1.61, 2.39, 22.47], [0.94, 0.49, 20.63], [4.04, 3.66, 33.38], [3.42, 1.8, 31.56], [4.04, 3.66, 29.74], [3.42, 1.8, 27.92], [4.04, 3.66, 26.1], [3.43, 1.79, 24.28], [3.99, 3.68, 22.47], [3.36, 1.79, 20.64], [5.28, 1.18, 33.38], [4.66, 5.52, 31.56], [5.28, 1.18, 29.74], [4.66, 5.52, 27.92], [5.28, 1.18, 26.1], [4.66, 5.51, 24.28], [5.26, 1.12, 22.47], [4.66, 5.58, 20.63], [2.8, 6.14, 33.38], [2.18, 4.28, 31.56], [2.8, 6.14, 29.74], [2.18, 4.28, 27.92], [2.8, 6.14, 26.1], [2.17, 4.28, 24.29], [2.79, 6.14, 22.5], [2.24, 4.27, 20.63]], "largest_force_eV_per_A": 0.067}, "run_times": ["structure search with the learned potential PET-MAD and D3 (88 atoms): 132 s on 16 vCPUs (Intel Xeon).", "r²SCAN+rVV10 relaxation of a slab in our DFT code, 8 runs (40 to 88 atoms): 104 to 3,988 s each on 16 vCPUs (AMD EPYC, Intel Xeon).", "r²SCAN+rVV10 single point of a slab in our DFT code, 2 runs (88 atoms): 386 to 1,207 s each on 60 vCPUs (Intel Xeon).", "r²SCAN+rVV10 single point of a slab in our DFT code, 3 runs (40 to 48 atoms): 59 to 1,168 s each on 16 vCPUs (Intel Xeon)."]}